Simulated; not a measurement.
{"formula": "Ca2YNbO6", "space_group": "C2/m", "property": "band gap", "method": {"name": "HSE06, without phonons or spin–orbit coupling, but for the values that name the coupling", "program": "dft"}, "caution": "The crystal's structure or ground state is in some doubt; see the notes after the results.", "values": {"band_gap_eV": 4.81, "gap_type": "direct", "valence_top_at": "Γ", "conduction_bottom_at": "Γ", "least_direct_gap_eV": 4.81, "band_gap_with_spin_orbit_eV": 4.8}, "structure": {"cell": {"a": 9.787, "b": 5.775, "c": 5.695, "beta": 124.26}, "sites": [["Ca", "4i", 0.2479, 0, 0.7188], ["Y", "2a", 0, 0, 0], ["Nb", "2d", 0, 0.5, 0.5], ["O", "4i", 0.2697, 0, 0.1468], ["O", "8j", 0.0693, 0.2605, 0.336]], "relaxed_in": "r²SCAN", "starting_structure": "a calculated one from the Alexandria database"}, "ground_state": {"method": "r²SCAN", "program": "dft", "energy_above_hull_meV_per_atom": 41, "band_gap_eV": 3.78, "magnetic_order": "none"}, "notes_on_the_results": {"notes": ["The gap with spin–orbit coupling is HSE06's, less the 0.01 eV that the coupling takes from the gap in r²SCAN on this structure.", "The remaining notes are on the crystal's structure and ground state.", "Another structure of this formula, one from the Materials Project in space group P2_1/c, lies 31 meV per atom below the crystal."], "on_the_method": {"known_error": "In our tests on 35 oxides of early transition metals to which it gave over 4 eV, HSE06's gap was always wider than the measured one, mostly an edge of absorption, by 1.0 eV on average."}}, "run_times": {"this_property": ["HSE06 single point with band energies (10 atoms, 48 k-points, bands at 6 k-points): 11 s on 16 vCPUs (AMD EPYC).", "r²SCAN+SOC single point with band energies (10 atoms, 4×4×4 k-mesh, with a search for the band edges over many further k-points): 9 s on 16 vCPUs (AMD EPYC).", "Together these used 5.3 vCPU-minutes.", "Of these, the runs added for a study of the band edges with spin–orbit coupling (methods run: r²SCAN+SOC) used 2.4 vCPU-minutes.", "A calculation may also rest on runs that weren't added for it."]}}